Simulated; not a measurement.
{"formula": "SrZrO3", "space_group": "I4/mcm", "property": "point defect", "of": {"defect": "Zr on Sr's site"}, "method": {"name": "HSE06 supercell at one k-point, with the atoms held where r²SCAN left them after a search in PBEsol, and corrected for its size", "program": "VASP 6.6.1, with our DFT code for the band gap and the permittivities, and pydefect 0.10.1 for the correction", "known_error": "This sort of defect wasn't checked systematically, but donors' levels deeper than 0.1 eV were 0.3 eV from measured ones on average, and anion vacancies' 0.5 eV."}, "notes": ["Charges from +2 to 0 were calculated, in a supercell of 60 atoms whose images lie 10.0 Å apart. There, at one mean-value k-point, away from Γ, VASP relaxed ten defect structures with PBEsol, and then, with r²SCAN, the best at each charge that the defect held. A relaxation stops, often at its first step in the second functional, once it is predicted to gain under 4 meV more in the first or 8 meV in the second, and that gain is counted. One that runs out of steps may have up to 50 meV left. The size correction (after Kumagai and Oba) uses a static permittivity of 30 to 52 by axis.", "The remaining notes are on the crystal's structure and ground state.", "A real form can lie above another if it is made at high pressure or temperature. DFT can also misrank two forms, as r²SCAN puts rutile above anatase, and hcp Co above bcc.", "The gap in r²SCAN is typically 20 to 30% too narrow, by our tests."], "caution": "Some of these results are doubtful; see the notes after them.", "structure": {"cell": {"a": 5.771, "c": 8.358}, "sites": [["Sr", "4b", 0, 0.5, 0.25], ["Zr", "4c", 0, 0, 0], ["O", "4a", 0, 0, 0.25], ["O", "8h", 0.192, 0.692, 0]], "relaxed_in": "r²SCAN", "starting_structure": "a calculated one from the Materials Project"}, "values": {"host_band_gap_eV": 5.22, "stable_charges": [2, 1, 0], "further_charges_may_be_stable": true, "transition_levels": [{"charges": "+2/+1", "above_valence_band_eV": 4.68, "below_conduction_band_eV": 0.55}, {"charges": "+1/0", "above_valence_band_eV": 4.9, "below_conduction_band_eV": 0.32}]}, "ground_state": {"method": "r²SCAN", "program": "our DFT code", "energy_above_hull_meV_per_atom": 10, "magnetic_order": "none"}, "notes_on_the_results": {"notes": ["The perfect crystal gains by a distortion that a defect or a carrier set off in another calculation, so it is probably unstable at 0 K, and these numbers are for the undistorted form.", "VASP then ran HSE06 on four of the defect's structures and on the perfect cell, with the atoms held. Those are the states that were stable in r²SCAN or might become so, and the hybrid hasn't tested any other charge. The valence-band top is the perfect cell's highest level, moved by r²SCAN's step from its k-point to the true top, and the gap of 5.2 eV is HSE06's by our DFT code.", "As the Fermi level rises through the gap, the defect's charge goes from +2 to +1, then 0. (+2/+1) lies 4.68 eV above the valence-band top and 0.55 eV below the conduction-band bottom. (+1/0) lies 4.90 eV above the valence-band top and 0.32 eV below the conduction-band bottom. No negative state was found to be stable in the gap.", "Counting from the valence-band top, the study from r²SCAN's energies, in the same gap, has (+2/+1) at 4.50 eV; (+1/0) unsettled at 5.17 eV. That study's energy at a charge of +1 isn't plain r²SCAN's, whose self-interaction tends to spread a carrier. The trapped electron's energy is taken from its orbital, as calculated in the same structure without that carrier.", "At a charge of +2, it has 6 O at 2.15 to 2.29 Å, where Sr had 8 O at 2.61 to 2.89 Å (of which 2 O are now 3.62 Å away), and lies 0.4 Å off the site, and one O atom has moved 0.8 Å towards the defect's site. At a charge of +1, with one unpaired electron and 81% of the atoms' spin on one Zr, it has 6 O at 2.13 to 2.57 Å, where Sr had 8 O at 2.61 to 2.89 Å (of which 3 O are now 3.54 to 3.77 Å away), and lies 0.9 Å off the site. At a charge of 0, it has 6 O at 2.16 to 2.62 Å, where Sr had 8 O at 2.61 to 2.89 Å (of which 3 O are now 3.67 to 3.91 Å away), and lies 1.0 Å off the site.", "With self-interaction taken out, the study in r²SCAN traps an electron 0.72 eV from the conduction-band bottom, at a charge of +1. Methods can differ by half an eV or more on such a carrier, even on one structure.", "Where Zr has a partly filled d or f shell, its levels are less sure, since its structures and spins are r²SCAN's, and a hybrid too can misplace such a shell. No run was made at a negative charge, since the search stops where PBEsol shows no level of the defect's own for more electrons, so such a state isn't ruled out.", "Places off the site weren't searched at a charge of +2, and so small an ion may lie lower at one. Only the nearest neighbours are listed, so longer bonds may be left out.", "The charge +1 is stable by only 0.11 eV, which is within this method's error, so it may not be stable at all. HSE06 often makes so wide a gap too narrow, by a few tenths of an eV or, in the widest, by over 2 eV, so levels may lie further from one edge or both than is given, and one just inside the true gap may be missed.", "The remaining notes are on the crystal's structure and ground state.", "The crystal lies 10 meV per atom above another structure of this formula, a measured one (COD 1528398) in space group Pnma."]}, "run_times": {"this_property": ["Our DFT code, r²SCAN single point (10 atoms, 75 k-points): 4 s on 4 vCPUs (AMD EPYC).", "Our DFT code, HSE06 single point with band energies (10 atoms, 75 k-points, bands at 3 k-points): 31 s on 16 vCPUs (AMD EPYC).", "Our DFT code, r²SCAN single point with band energies (10 atoms, 5×5×5 k-mesh, bands at 4 k-points): 5 s on 4 vCPUs (AMD EPYC).", "Our DFT code, r²SCAN DFPT Γ-point phonons, permittivity and Born charges with their ground state (10 atoms, 75 k-points, further k-points of its own for the field's response): 15 s on 16 vCPUs (AMD EPYC).", "pydefect, finite-size charge corrections, 16 runs: 2 to 3 s each on 4 vCPUs (AMD EPYC), summing to 34 s.", "Its runs, timed or not, include those on the perfect crystal, and the semilocal search for the defect's structures."]}}